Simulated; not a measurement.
{"formula": "La6Ru2Ir", "space_group": "C2/m", "property": "magnetic ground state among collinear orders", "method": {"name": "r²SCAN", "program": "dft", "known_error": "On metals with no moment on V to Ni or in an f shell in our tests, it told rightly whether a magnet has a net moment or is an antiferromagnet in 4 of 7, gave moments to 7 of 18 that have no magnetic order, and made weak magnets' moments several times too large. Its competing phases and elements may have used any of our builds. Put on one zero, their energies agreed within 0.13 meV per atom in nine of ten, but about one magnetic run in fifty ended in another state."}, "notes": ["The values with spin–orbit coupling rest on a further run, with no atom moved and the spins started along c. All the others leave it out.", "The polarisation is averaged over about 0.1 eV."], "caution": "Some of these results are doubtful; see the notes after them.", "values": {"magnetic_order": "ferromagnetic", "kind_of_order_is_decided_in_this_method": false, "net_moment_μB_per_formula_unit": 0.48, "magnetisation_T": 0.022, "spin_polarisation_at_fermi_level_percent": 2, "with_spin_orbit": {"net_spin_moment_μB_per_formula_unit": 0.37}, "without_it_on_the_same_k_points": {"net_spin_moment_μB_per_formula_unit": 0.35}, "list_of_orders": [{"order": "parallel spins", "energy_meV_per_magnetic_atom": 0}, {"order": "no moments", "energy_meV_per_magnetic_atom": 1.6}]}, "structure": {"cell": {"a": 6.474, "b": 10.9, "c": 7.316, "beta": 94.75}, "sites": [["La", "4i", 0.23, 0, 0.8432], ["La", "8j", 0.2309, 0.3265, 0.7069], ["Ru", "4g", 0, 0.2392, 0], ["Ir", "2c", 0, 0, 0.5]], "relaxed_in": "r²SCAN", "starting_structure": "a calculated one from the Alexandria database"}, "ground_state": {"method": "r²SCAN", "program": "dft", "energy_above_hull_meV_per_atom": 101}, "notes_on_the_results": {"notes": ["By their coarse meshes of k-points, the list's energies can be several meV off.", "The magnetic order is undecided, since the lowest states are too close to rank with confidence. One of them has no moments, and the values are for another. The moment lies between the atoms. DFT often gives a metal weak moments that the real one lacks, so this one's may not be real.", "No state is clearly lower than this one, of those found from 11 collinear starts. The list's distances and energies, per La or Ir atom, are from rougher runs with fewer k-points, on the structure relaxed from parallel spins. With the full k-points, and relaxed only where that promised a gain, the best other state lies 1.6 meV per La or Ir atom higher. One rougher run, whose opposed spins are slight within the atomic spheres, ended 0.9 meV per La or Ir atom above parallel spins, and isn't counted among the other states.", "Its states at the Fermi level have no value with spin–orbit coupling, since the ground state and the further runs with it and without it don't all have the same net moment, which may or may not be the coupling's doing."]}}